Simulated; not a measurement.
{"formula": "EuTe", "space_group": "Fm-3m", "property": "relaxed structure and formation energy", "method": {"name": "r²SCAN+rVV10", "program": "dft", "known_error": "On compounds with a large volume per atom in our tests, it missed measured formation enthalpies by 0.06 eV per atom and volumes by 1.7% on average. Its competing phases and elements may have used any of our builds. Put on one zero, their energies agreed within 0.13 meV per atom in nine of ten, but about one magnetic run in fifty ended in another state."}, "notes": ["A learned potential took the relaxation's first steps, and DFT finished it. No distortion of lower symmetry was looked for, except any that an order of spins or orbitals brings, so the crystal may be unstable against one.", "The hull is built from a list of measured and predicted phases of these elements, in the same method. Most of those were relaxed by a learned potential and then loosely by DFT, which in a few left the potential's cell as it was.", "The states at the Fermi level are averaged over about 0.1 eV.", "r²SCAN can make the volume of a compound of divalent Eu 5% too small."], "caution": "Some of these results are doubtful; see the notes after them.", "structure": {"cell": {"a": 6.507}, "sites": [["Eu", "4a", 0, 0, 0], ["Te", "4b", 0.5, 0.5, 0.5]], "relaxed_in": "r²SCAN+rVV10", "before_relaxation": {"source": "a measured one from the Crystallography Open Database", "space_group": "Fm-3m", "cell": {"a": 6.572}, "sites": [["Eu", "4a", 0, 0, 0], ["Te", "4b", 0.5, 0.5, 0.5]]}}, "values": {"formation_energy_eV_per_atom": -1.973, "energy_above_hull_meV_per_atom": 0, "cohesive_energy_eV_per_atom": 4.42, "band_gap_eV": 0.0, "states_at_fermi_level_per_eV_per_atom": 0.2, "unenhanced_sommerfeld_coefficient_mJ_per_K2_per_mol_of_atoms": 0.47, "density_g_per_cm3": 6.74, "volume_Å3_per_atom": 34.44, "magnetic_order": "ferromagnetic", "kind_of_order_is_decided_in_this_method": true, "net_moment_μB_per_formula_unit": 7.0, "formation_energy_with_spin_orbit_eV_per_atom": -1.965, "band_gap_with_spin_orbit_eV": 0.0, "states_at_fermi_level_with_spin_orbit_per_eV_per_atom": null, "dimensions_of_bonding": 3, "is_polar": false, "nearest_neighbours_Å": {"Eu–Te": 3.25}, "neighbours": {"Eu": "6 Te at 3.25 Å [EuTe₆ octahedron]", "Te": "6 Eu at 3.25 Å"}, "lowest_mixture_of_other_formulas": [{"formula": "Eu3Te4", "space_group": "I-43d", "share_of_atoms": 0.7, "formation_energy_eV_per_atom": -1.658, "structure_is_by_analogy": true}, {"formula": "Eu2Te", "space_group": "Pnma", "share_of_atoms": 0.3, "formation_energy_eV_per_atom": -1.296, "structure_is_by_analogy": true}], "energy_above_that_mixture_meV_per_atom": -424}, "measured": ["Measured at an unlisted temperature: a = 6.572 Å (Klemm and Senff, Zeitschrift für anorganische und allgemeine Chemie, 1939; COD 1010578). Cells that old were often given in kX units, and so may be 0.2% too short. The relaxed volume is 2.9% smaller.", "The measured optical gap is about 2.25 eV, at 1.8 K, by optical absorption, on a film, taken here to be of the form with space group Fm-3m (Hanamoto et al., arXiv:cond-mat/0312557, 2003).", "The measured magnetic order is antiferromagnetic, in a type II pattern, with ferromagnetic (111) planes, at low temperature (quoted by Achleitner, arXiv:1103.1831, 2011).", "The measured Néel temperature is 9.6 K, by ultrasonic attenuation, on a single crystal (Shapira and Reed, Physical Review B, 1972).", "The measured Weiss temperature is −1 ± 2 K, from a Curie-Weiss fit, on an insulating single crystal (Oliveira et al., Physical Review B, 1972).", "The measured bulk modulus is 40 GPa (quoted by Wan et al., arXiv:1003.2039, 2010).", "The measured Debye temperature is 189 K, from elastic constants at 77.6 K, on a single crystal (Shapira and Reed, Physical Review B, 1972).", "The measured highest infrared-active phonon that isn't an LO mode is 110 cm⁻¹, at 5 K, by far-infrared transmission, on a film (Aigle et al., Physical Review B, 2001).", "The measured elastic constants are C₁₁ = 93.6 GPa and C₄₄ = 16.3 GPa, at 77.6 K, from ultrasonic velocities, on a single crystal (Shapira and Reed, Physical Review B, 1972). In a magnet, the spins and their domains can soften a measured modulus.", "A real order can be non-collinear, or repeat over a longer distance than any of the few arrangements that are calculated.", "Measured: band gap 2.0 eV.", "Measured: band gap 2.06 eV (1.7 K, 4f-5d, optical spectroscopy).", "Measured: density 6.48 g/cm³.", "Measured: formation enthalpy -389.9 kJ/mol.", "Measured: formation enthalpy -389.9 kJ/mol, or -2.021 eV/atom (rock-salt, 298 K).", "Measured: optical gap 2.0 eV (NaCl structure, 300 K, absorption edge, optical absorption).", "Measured: volume 35.68 Å³/atom (diffraction)."], "notes_on_the_results": {"notes": ["The values with spin–orbit coupling rest on a further run, with no atom moved and the spins started along c. All the others leave it out. The states vary steeply with energy near the Fermi level, so their average can be far from the density at that level itself.", "Through its 6 Te, Eu shares edges with 12 Eu, and corners with 6 Eu (Eu–Te–Eu 180°).", "The formation energy is relative to distorted bcc Eu (antiferromagnetic in r²SCAN+rVV10) and trigonal Te.", "Learned potentials relaxed some other structures of this formula and put them higher, and DFT didn't calculate them. The nearest are in space groups P6_3/mmc, P-6m2 and Pm-3m, and are estimated to lie about 75, 165 and 260 meV per atom higher.", "The relaxed crystal is itself among the listed phases, one from the Materials Project, and the Materials Project or the COD lists a sample in its space group.", "It has no gap, as the valence and conduction bands overlap, by at least 0.22 eV. r²SCAN puts europium's filled 4f states too high, which often closes a gap, and then makes its magnetic order unreliable. In that functional the crystal's electrons nearly fill whole bands, so the real one may well be a semiconductor.", "With spin–orbit coupling it has no gap, as the valence and conduction bands, of both spins together, overlap by at least 0.27 eV. Without it there is none, as they overlap by at least 0.22 eV. The two overlaps come from different k-points, so a change in them needn't all be the coupling's.", "r²SCAN+rVV10 can choose the wrong magnetic order in a metal."]}, "run_times": {"relaxation_and_ground_state": ["r²SCAN+rVV10 single point, 5 runs (spin-polarised): from 7 s (2 atoms, 5×5×5 k-mesh) to 10 s (4 atoms, 500 k-points, light settings) on 4 vCPUs (AMD EPYC), summing to 41 s.", "r²SCAN+rVV10 single point, 3 runs (8 atoms, spin-polarised): from 8 s (432 k-points, light settings) to 15 s (864 k-points) on 16 vCPUs (AMD EPYC), summing to 32 s.", "r²SCAN+rVV10 relaxation (2 atoms, 11×11×11 k-mesh, spin-polarised, 4 steps): 11 s on 4 vCPUs (AMD EPYC).", "r²SCAN+rVV10 relaxation, 3 runs (spin-polarised): from 5 s (2 atoms, 15×15×15 k-mesh, 3 steps) to 16 s (4 atoms, 1,728 k-points, 4 steps) on 16 vCPUs (AMD EPYC), summing to 27 s.", "r²SCAN+rVV10 single point with band energies, 4 runs (2 atoms, 3,456 k-points, spin-polarised): from 9 s (bands at 3 k-points) to 17 s (bands at 332 k-points) on 4 vCPUs (AMD EPYC), summing to 51 s.", "r²SCAN+rVV10 single point with density of states (2 atoms, 2,000 k-points, spin-polarised): 9 s on 4 vCPUs (AMD EPYC).", "r²SCAN+rVV10+SOC single point with density of states (2 atoms, 2,000 k-points): 54 s on 16 vCPUs (AMD EPYC).", "r²SCAN+rVV10+SOC single point with band energies (2 atoms, 2,000 k-points, bands at 9 k-points): 2.0 min on 4 vCPUs (AMD EPYC).", "Together these used 46 vCPU-minutes."]}}